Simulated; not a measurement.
{"formula": "Y2GaAl3", "space_group": "Pmm2", "property": "Bader charges", "method": {"name": "r²SCAN, with Bader's analysis of the density", "program": "our DFT code", "known_error": "In our tests on over 100 crystals, our DFT code's and VASP's mean charges of an element differed by 0.01 e in the median, and by about 0.3 e at most, in perchlorates, where our DFT code's match a calculation with all the electrons."}, "notes": ["Sites are numbered by element in the order of the structure's list, and are given only where an element's atoms differ by 0.05 e or more.", "A Bader charge is not an oxidation state: in a salt it's usually smaller, and in an alloy it also counts how the atoms share the space.", "Our own script averages the atoms' charges, and gives any maximum of the density on a bond between two like atoms of a non-metal or metalloid to those atoms.", "Electrons between the atoms, as in an electride, count as an atom's unless the density has a maximum there."], "values": {"mean_charges_e": {"Y": 1.47, "Ga": -1.89, "Al": -0.35}, "charges_of_unlike_sites_e": {"Al1": -0.34, "Al2": 0.01, "Al3": -0.71}, "mean_basin_volumes_Å3": {"Y": 16.7, "Ga": 28.4, "Al": 21.0}}, "structure": {"cell": {"a": 3.62, "b": 4.458, "c": 7.725}, "sites": [["Y", "1a", 0, 0, 0], ["Y", "1b", 0, 0.5, 0.4966], ["Ga", "1c", 0.5, 0, 0.3322], ["Al", "1c", 0.5, 0, 0.6628], ["Al", "1d", 0.5, 0.5, 0.1667], ["Al", "1d", 0.5, 0.5, 0.831]], "relaxed_in": "r²SCAN", "starting_structure": "a calculated one from the Alexandria database"}, "ground_state": {"method": "r²SCAN", "program": "our DFT code", "energy_above_hull_meV_per_atom": 35, "magnetic_order": "none"}, "run_times": {"this_property": ["Our DFT code, r²SCAN single point with Bader charges (6 atoms, 720 k-points): 24 s on 4 vCPUs (AMD EPYC)."]}}